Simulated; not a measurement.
{"formula": "MnRu5Al6", "space_group": "Immm", "property": "electric field gradients and quadrupole couplings", "method": {"name": "r²SCAN", "program": "dft", "known_error": "In our tests on 74 crystals, none a known magnet or with a U, 83 quadrupole couplings lay typically 10% from the measured ones, but small ones can be far off, and in four salts with nearly degenerate d orbitals Fe's Mössbauer splittings were mostly 1.6 to 3 times too large."}, "notes": ["The gradients are for atoms at rest. Vzz is the tensor's principal value of largest size. A coupling is the size of eQVzz/h, for the isotope's tabulated quadrupole moment Q (Stone, IAEA, INDC(NDS)-0833, 2021). A site's number counts its element's sites in the structure's order.", "The gradients are those of the magnetic state, whose order, uneven filling of the orbitals or slight distortion can give a site a gradient or an asymmetry that the structure's symmetry forbids. Where it makes a site's atoms differ, the largest is given. An NQR line leaves out the hyperfine field of that order, which would split it.", "The remaining notes are on the crystal's structure and ground state.", "r²SCAN can give a metal moments that are too large, or that the real one lacks, and can choose the wrong order."], "caution": "Some of these results are doubtful; see the notes after them.", "structure": {"cell": {"a": 4.214, "b": 6.061, "c": 12.595}, "sites": [["Mn", "2a", 0, 0, 0], ["Ru", "2d", 0.5, 0, 0.5], ["Ru", "4i", 0, 0, 0.3305], ["Ru", "4j", 0.5, 0, 0.152], ["Al", "4h", 0, 0.2261, 0.5], ["Al", "8l", 0, 0.262, 0.1731]], "relaxed_in": "r²SCAN", "starting_structure": "a guess, made by putting other elements into another crystal's structure, and relaxing or resizing it with learned potentials"}, "values": {"sites": {"Mn": {"Vzz_1e21_V_per_m2": 2.77, "asymmetry": 0.99, "isotope": "55Mn", "quadrupole_coupling_size_MHz": 22.1, "highest_NQR_line_MHz": 5.85}, "Ru1": {"Vzz_1e21_V_per_m2": 7.45, "asymmetry": 0.09, "isotope": "101Ru", "quadrupole_coupling_size_MHz": 82.9, "highest_NQR_line_MHz": 24.8}, "Ru2": {"Vzz_1e21_V_per_m2": 0.82, "asymmetry": 0.1, "isotope": "101Ru", "quadrupole_coupling_size_MHz": 9.12, "highest_NQR_line_MHz": 2.73}, "Ru3": {"Vzz_1e21_V_per_m2": -1.73, "asymmetry": 0.88, "isotope": "101Ru", "quadrupole_coupling_size_MHz": 19.2, "highest_NQR_line_MHz": 5.18}, "Al1": {"Vzz_1e21_V_per_m2": 1.09, "asymmetry": 0.09, "Vzz_axis": "along a", "isotope": "27Al", "quadrupole_coupling_size_MHz": 3.86, "highest_NQR_line_MHz": 1.16}, "Al2": {"Vzz_1e21_V_per_m2": 0.97, "asymmetry": 0.13, "Vzz_axis": "along its bonds to Mn and Ru", "isotope": "27Al", "quadrupole_coupling_size_MHz": 3.43, "highest_NQR_line_MHz": 1.03}}}, "ground_state": {"method": "r²SCAN", "program": "dft", "energy_above_hull_meV_per_atom": 0, "magnetic_order": "antiferromagnetic"}, "notes_on_the_results": {"notes": ["By Löwdin's projections, Al1's p orbital along the axis of Vzz holds 0.72 electrons, and the two across it 0.74 each on average; Al2's p orbital along the axis of Vzz holds 0.72 electrons, and the two across it 0.72 each on average. These counts move charge from anions to cations, so they compare only between sites with like neighbours, and to about 0.03 electron. In our tests an imbalance of under 0.2 electron followed the gradient poorly.", "At Mn, Ru1, Ru2 and Ru3, a coarser mesh of k-points may change the gradient by up to a quarter, or by 0.04 × 10²¹ V/m² where it is small.", "Where the asymmetry is near 1, Vzz's sign and axis say little."]}, "run_times": {"this_property": ["r²SCAN single point with electric field gradients, 2 runs (24 atoms, spin-polarised): 40 s (256 k-points) and 75 s (576 k-points) on 16 vCPUs (AMD EPYC).", "r²SCAN single point (24 atoms, 256 k-points, spin-polarised): 55 s on 16 vCPUs (AMD EPYC).", "Together these used 45 vCPU-minutes."]}}